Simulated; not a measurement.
{"formula": "Rb4CoBr6", "space_group": "Cc", "property": "electric field gradients and quadrupole couplings", "method": {"name": "r²SCAN+U+rVV10 (U = 2.3 eV on Co)", "program": "dft", "known_error": "In our tests on 74 crystals, none a known magnet or with a U, 83 quadrupole couplings lay typically 10% from the measured ones, but small ones can be far off, and in four salts with nearly degenerate d orbitals Fe's Mössbauer splittings were mostly 1.6 to 3 times too large."}, "notes": ["The gradients are for atoms at rest. Vzz is the tensor's principal value of largest size. A coupling is the size of eQVzz/h, for the isotope's tabulated quadrupole moment Q (Stone, IAEA, INDC(NDS)-0833, 2021). A site's number counts its element's sites in the structure's order.", "The gradients are those of the magnetic state, whose order, uneven filling of the orbitals or slight distortion can give a site a gradient or an asymmetry that the structure's symmetry forbids. Where it makes a site's atoms differ, the largest is given. An NQR line leaves out the hyperfine field of that order, which would split it.", "The remaining notes are on the crystal's structure and ground state.", "In our tests on five chlorides and bromides, the gap in r²SCAN with a U was up to 1.5 eV too narrow.", "r²SCAN+U+rVV10 can choose the wrong magnetic order, or give one to a crystal that really has none."], "caution": "Some of these results are doubtful; see the notes after them.", "structure": {"cell": {"a": 14.291, "b": 6.979, "c": 16.544, "beta": 100.48}, "sites": [["Rb", "4a", 0, 0.2061, 0], ["Rb", "4a", -0.0222, 0.1997, 0.3171], ["Rb", "4a", 0.1504, 0.2765, 0.7109], ["Rb", "4a", 0.323, 0.2151, 0.0767], ["Co", "4a", 0.2694, 0.2192, 0.3177], ["Br", "4a", 0.0293, 0.3035, 0.5189], ["Br", "4a", 0.15, 0.229, 0.191], ["Br", "4a", 0.1987, -0.01, 0.3966], ["Br", "4a", 0.2831, 0.515, 0.3899], ["Br", "4a", 0.3467, 0.2912, 0.6294], ["Br", "4a", 0.4303, 0.1776, 0.2888]], "relaxed_in": "r²SCAN+U+rVV10 (U = 2.3 eV on Co)", "starting_structure": "a calculated one from the Alexandria database"}, "values": {"sites": {"Rb1": {"Vzz_1e21_V_per_m2": 2.34, "asymmetry": 0.64, "isotope": "87Rb", "quadrupole_coupling_size_MHz": 7.55, "highest_NQR_line_MHz": 4.03}, "Rb2": {"Vzz_1e21_V_per_m2": -4.24, "asymmetry": 0.39, "isotope": "87Rb", "quadrupole_coupling_size_MHz": 13.7, "highest_NQR_line_MHz": 7.01}, "Rb3": {"Vzz_1e21_V_per_m2": -2.65, "asymmetry": 0.37, "isotope": "87Rb", "quadrupole_coupling_size_MHz": 8.54, "highest_NQR_line_MHz": 4.37}, "Rb4": {"Vzz_1e21_V_per_m2": 2.4, "asymmetry": 0.96, "isotope": "87Rb", "quadrupole_coupling_size_MHz": 7.74, "highest_NQR_line_MHz": 4.42}, "Co": {"Vzz_1e21_V_per_m2": 2.66, "asymmetry": 0.9, "isotope": "59Co", "quadrupole_coupling_size_MHz": 27.0, "highest_NQR_line_MHz": 5.28}, "Br1": {"Vzz_1e21_V_per_m2": -4.07, "asymmetry": 0.7, "Vzz_axis": "towards a neighbouring Rb", "isotope": "79Br", "quadrupole_coupling_size_MHz": 30.4, "highest_NQR_line_MHz": 16.4}, "Br2": {"Vzz_1e21_V_per_m2": 17.0, "asymmetry": 0.17, "Vzz_axis": "towards a neighbouring Co", "isotope": "79Br", "quadrupole_coupling_size_MHz": 127, "highest_NQR_line_MHz": 63.9}, "Br3": {"Vzz_1e21_V_per_m2": 21.2, "asymmetry": 0.28, "Vzz_axis": "towards a neighbouring Co", "isotope": "79Br", "quadrupole_coupling_size_MHz": 158, "highest_NQR_line_MHz": 80.1}, "Br4": {"Vzz_1e21_V_per_m2": 18.4, "asymmetry": 0.17, "Vzz_axis": "towards a neighbouring Co", "isotope": "79Br", "quadrupole_coupling_size_MHz": 137, "highest_NQR_line_MHz": 68.8}, "Br5": {"Vzz_1e21_V_per_m2": -3.88, "asymmetry": 0.31, "Vzz_axis": "at 18° to its shortest bond (to Rb)", "isotope": "79Br", "quadrupole_coupling_size_MHz": 29.0, "highest_NQR_line_MHz": 14.7}, "Br6": {"Vzz_1e21_V_per_m2": 18.7, "asymmetry": 0.11, "Vzz_axis": "towards a neighbouring Co", "isotope": "79Br", "quadrupole_coupling_size_MHz": 139, "highest_NQR_line_MHz": 69.8}}}, "ground_state": {"method": "r²SCAN+U+rVV10", "program": "dft", "energy_above_hull_meV_per_atom": 54, "magnetic_order": "antiferromagnetic"}, "notes_on_the_results": {"notes": ["By Löwdin's projections, Br3's p orbital along the axis of Vzz holds 1.78 electrons, and the two across it 1.94 each on average; Br4's p orbital along the axis of Vzz holds 1.77 electrons, and the two across it 1.94 each on average; Br6's p orbital along the axis of Vzz holds 1.80 electrons, and the two across it 1.94 each on average. These counts move charge from anions to cations, so they compare only between sites with like neighbours, and to about 0.03 electron. In our tests an imbalance of under 0.2 electron followed the gradient poorly.", "Where the asymmetry is near 1, Vzz's sign and axis say little.", "The remaining notes are on the crystal's structure and ground state.", "The crystal's relaxation moved far from the starting structure.", "The electrons with a U may settle in several states, and this is the lowest that a search found in this cell."]}, "run_times": {"this_property": ["r²SCAN+U+rVV10 single point with electric field gradients (44 atoms, 36 k-points, spin-polarised): 5.7 min on 16 vCPUs (Intel Xeon).", "r²SCAN+U+rVV10 single point (44 atoms, 36 k-points, spin-polarised): 5.7 min on 16 vCPUs (Intel Xeon).", "Together these used 3.0 vCPU-hours."]}}